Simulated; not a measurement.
{"formula": "Zr2TiAuO", "space_group": "P4/mmm", "property": "Mössbauer parameters", "of": {"nucleus": "197Au"}, "method": {"name": "r²SCAN", "program": "dft", "known_error": "Those of linear gold(I) were 11 to 38% too small, and those of square-planar gold(III) up to 1.9 mm/s off, most of all where the measured one is near zero. These runs use the DFT code's usual PAW data, as the ground state did."}, "notes": ["The hyperfine field rests on the calculated magnetic order, leaves out its orbital and dipolar parts, which can be as large, and isn't given as a value. It has hardly been tested at this nucleus, and may be several times off.", "Spin–orbit coupling is left out, which can move the gradients at and beside Au. In our tests it moved some heavy elements' by next to nothing, and Bi's in Bi₂Se₃ by over half.", "The gradients are those of the magnetic state, whose order, uneven filling of the orbitals or slight distortion can give a site a gradient or an asymmetry that the structure's symmetry forbids.", "The line was fitted to shifts from −1.47 to +2.45 mm/s, so one outside that range may be further off.", "The remaining notes are on the crystal's structure and ground state.", "r²SCAN can give a metal moments that are too large, or that the real one lacks, and can choose the wrong order."], "caution": "The crystal's structure or ground state is in some doubt; see the notes after the results.", "values": {"sites": {"Au": {"isomer_shift_mm_per_s": null, "quadrupole_splitting_mm_per_s": -0.84, "Vzz_1e21_V_per_m2": -7.94, "asymmetry": 0.13, "Vzz_axis": "along c", "contact_hyperfine_field_T": null}}}, "structure": {"cell": {"a": 4.467, "c": 4.088}, "sites": [["Zr", "2e", 0, 0.5, 0.5], ["Ti", "1a", 0, 0, 0], ["Au", "1c", 0.5, 0.5, 0], ["O", "1b", 0, 0, 0.5]], "relaxed_in": "r²SCAN", "starting_structure": "a calculated one from the Alexandria database"}, "ground_state": {"method": "r²SCAN", "program": "dft", "energy_above_hull_meV_per_atom": 45, "magnetic_order": "antiferromagnetic"}, "notes_on_the_results": {"notes": ["The parameters are for atoms at rest. Velocities are for the γ ray of 77.3 keV. The splitting has the sign of eQVzz, for the ground level's tabulated quadrupole moment Q of +547 mb (Stone, IAEA, INDC(NDS)-0833, 2021).", "At Au the isomer shift comes out as +4.26 mm/s.", "At Au the calculation gives a contact hyperfine field of zero.", "By Löwdin's projections in the DFT code, Au's d orbitals hold 9.51 electrons, and dxy + dx²−y² − (dxz + dyz)/2 − dz² is 0.00, with z along the axis of Vzz. These counts move charge from anions to cations, so they compare only between sites with like neighbours, and to about 0.03 electron. A positive imbalance makes Vzz more positive, but uneven p orbitals, which aren't counted, often outweigh it.", "The isomer shift is against a source in Pt, from the density at the nucleus by a straight line that is fitted to the measured shifts of 12 sites. It misses those by nearly a fifth of their range, so the shift isn't given as a value.", "The remaining notes are on the crystal's structure and ground state.", "In its magnetic order, a distortion strains the crystal by up to 0.2%, which is averaged out in the structure that is given."]}, "run_times": {"this_property": ["r²SCAN single point with electric field gradients (10 atoms, 2,420 k-points, spin-polarised): 1.8 min on 16 vCPUs (Intel Xeon).", "r²SCAN single point with electric field gradients on a coarser k-mesh as a check (10 atoms, 1,134 k-points, spin-polarised): 2.2 min on 16 vCPUs (Intel Xeon).", "r²SCAN single point (10 atoms, 512 k-points, spin-polarised): 35 s on 16 vCPUs (AMD EPYC).", "Together these used 73 vCPU-minutes."]}}